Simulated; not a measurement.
{"formula": "C7H13CoN6", "space_group": "P2_1/m", "property": "relaxed structure and formation energy", "method": {"name": "r²SCAN+rVV10", "program": "dft", "known_error": "On molecular and organic crystals with hydrogen in our tests, none with a Hubbard U, it put 14 formation energies 0.1 eV per atom below their measured enthalpies, and made volumes 5% too small, on average. Its competing phases and elements may have used any of our builds. Put on one zero, their energies agreed within 0.13 meV per atom in nine of ten, but about one magnetic run in fifty ended in another state."}, "notes": ["The hull is built from a list of measured and predicted phases of these elements, in the same method. Most of those were relaxed by a learned potential and then loosely by DFT, which in a few left the potential's cell as it was.", "In our tests the cohesive energies of 22 transition metals missed by 0.4 eV per atom on average, and a compound carries its elements' errors in proportion.", "The formation energy leaves out zero-point energy, which matters with so much hydrogen, and in our tests those of compounds rich in N–H bonds lay 0.06 to 0.19 eV per atom below their measured enthalpies.", "The cohesive energy is relative to free atoms, and not to free molecules.", "An organic compound can lie far above the hull and still keep, since its bonds change only over high barriers.", "The groups are judged by their atoms' distances, and leave out bonds to metals.", "A label such as C1 counts that element's sites, in the structure's order.", "The formation energy is relative to ferromagnetic fcc Co (lower in r²SCAN+rVV10 than its usual form), graphite, N₂ molecules and H₂ molecules.", "Our list of phases has no other structure of this formula, so none was compared.", "In a crystal of molecules, the gap in r²SCAN+rVV10 was typically 35 to 45% narrower than by G₀W₀ in our tests."], "structure": {"cell": {"a": 6.448, "b": 12.319, "c": 7.22, "beta": 115.86}, "sites": [["Co", "2e", 0.1411, 0.25, 0.4876], ["C", "2e", 0.338, 0.25, 0.7652], ["C", "4f", -0.0159, 0.6478, 0.8974], ["C", "4f", 0.0513, 0.6493, 0.4784], ["C", "4f", 0.2673, 0.1186, 0.2229], ["N", "2e", 0.4747, 0.25, 0.9363], ["N", "2e", 0.9646, 0.25, 0.1843], ["N", "4f", 0.1793, 0.5907, 0.4545], ["N", "4f", 0.3275, 0.1333, 0.4441], ["H", "2e", 0.7895, 0.25, 0.1368], ["H", "4f", 0.0324, 0.6553, 0.0622], ["H", "4f", 0.0913, 0.5852, 0.8752], ["H", "4f", 0.2887, 0.0619, 0.4947], ["H", "4f", 0.2968, 0.0343, 0.1933], ["H", "4f", 0.3782, 0.1694, 0.1813], ["H", "4f", 0.5021, 0.1424, 0.5223]], "relaxed_in": "r²SCAN+rVV10", "before_relaxation": {"source": "a measured one from the Crystallography Open Database", "space_group": "P2_1/m", "cell": {"a": 6.499, "b": 12.666, "c": 7.348, "beta": 115.94}, "sites": [["Co", "2e", 0.1239, 0.25, 0.4779], ["C", "2e", 0.3217, 0.25, 0.7563], ["C", "4f", 0.0042, 0.6502, 0.9], ["C", "4f", 0.0681, 0.6495, 0.4862], ["C", "4f", 0.2445, 0.1215, 0.2159], ["N", "2e", 0.4521, 0.25, 0.9227], ["N", "2e", 0.9473, 0.25, 0.1812], ["N", "4f", 0.1897, 0.592, 0.4631], ["N", "4f", 0.3057, 0.1359, 0.433], ["H", "2e", 0.8196, 0.25, 0.1576], ["H", "4f", 0.047, 0.661, 0.0389], ["H", "4f", 0.1124, 0.5949, 0.8848], ["H", "4f", 0.272, 0.0746, 0.4826], ["H", "4f", 0.2778, 0.0527, 0.1879], ["H", "4f", 0.3443, 0.1679, 0.1799], ["H", "4f", 0.4382, 0.1462, 0.4917]]}}, "values": {"formation_energy_eV_per_atom": -0.103, "energy_above_hull_meV_per_atom": 139, "cohesive_energy_eV_per_atom": 4.48, "band_gap_eV": 3.96, "gap_is_direct": false, "least_direct_gap_eV": 4.01, "density_g_per_cm3": 1.55, "volume_Å3_per_atom": 9.56, "magnetic_order": "none", "covalent_groups_of_non_metals_per_formula_unit": {"CN": 3, "C4H13N3": 1}, "dimensions_of_bonding": 0, "is_polar": false, "nearest_neighbours_Å": {"N–H": 1.02, "C–H": 1.09, "C–N": 1.16, "Co–C": 1.85}, "neighbours": {"Co": "3 C at 1.85 Å and 3 N at 1.98 Å [CoC₃N₃ octahedron, angles 85 to 93°]", "C1 and C3": "1 N at 1.16 Å and 1 Co at 1.85 Å (N–C–Co 175 to 176°)", "C2 and C4": "2 H at 1.09 Å (108 to 109° apart), 1 N at 1.48 to 1.49 Å and 1 C at 1.51 Å (N–C–C 108 to 110°)", "N1 and N3": "1 C at 1.16 Å", "N2": "1 H at 1.03 Å, 2 C at 1.49 Å (C–N–C 116°) and 1 Co at 1.98 Å", "N4": "2 H at 1.02 and 1.03 Å (106° apart), 1 C at 1.48 Å and 1 Co at 1.98 Å (C–N–Co 112°)", "H1 and H4": "1 N at 1.03 Å, facing 1 N at 1.91 to 1.98 Å (N–H···N 153 to 155°)", "H2, H3, H5 and H6": "1 C at 1.09 Å", "H7": "1 N at 1.02 Å, facing 1 N at 2.09 Å (N–H···N 145°)"}, "lowest_mixture_of_other_formulas": [{"formula": "NH3", "space_group": "P2_13", "share_of_atoms": 0.518, "formation_energy_eV_per_atom": -0.365, "structure_is_from": "the Materials Project"}, {"formula": "C3H6N6", "space_group": "P2_1/c", "share_of_atoms": 0.232, "formation_energy_eV_per_atom": -0.23}, {"formula": "C", "share_of_atoms": 0.213}, {"formula": "Co", "share_of_atoms": 0.037}], "energy_above_that_mixture_meV_per_atom": 139}, "measured": ["Measured at an unlisted temperature: a = 6.499 Å, b = 12.666 Å, c = 7.348 Å and β = 115.94° (Chun and Bernal, Crystal Growth & Design, 2001; COD 4505843). The relaxed volume is 5.1% smaller. In the measured cell, the relaxed fractional coordinates put every atom but H within 0.14 Å of its measured place, and every H within 0.38 Å. A measured place of H is often rough, above all where it was found with X-rays, which hardly see H and put it too near the atom that it is bonded to. One C atom's nearest N in the measured crystal lies at 1.14 Å, and in the relaxed one those two lie 1.16 Å apart. Either the calculation or the measurement may be at fault, since published coordinates are often much less sure than the cell."], "notes_on_the_results": {"notes": ["DFT reaches this structure both by itself and after a learned potential has taken the relaxation's first steps. No distortion of lower symmetry was looked for, except any that an order of spins or orbitals brings, so the crystal may be unstable against one.", "Its volume ends 5% smaller than in the measured structure from which it began. The calculation leaves out thermal and zero-point expansion.", "The strongest bonds, judged by their lengths, form separate CoC₇N₆H₁₃ groups, and the shortest contact between those is N–H at 1.91 Å. Between atoms other than H it is N–N at 2.87 Å.", "No moments survive from a start with parallel spins.", "The band gap is indirect, from the zone-boundary point k = (0.5, 0, −0.5) to the zone-boundary point k = (0, 0, 0.5). The least direct gap lies at a point near k = (0.58, 0, −0.26). Here k is in the reciprocal axes of the conventional cell."]}, "run_times": {"relaxation_and_ground_state": ["The learned potential PET-OMat, first guess at the structure, which DFT may not use (54 atoms): 25 s on 4 vCPUs (AMD EPYC).", "r²SCAN+rVV10 single point, 4 runs (54 atoms, 18 k-points, spin-polarised): 12 to 13 s each on 16 vCPUs, summing to 49 s.", "r²SCAN+rVV10 relaxation, 4 runs (54 atoms): from 6 s (12 k-points, 3 steps) to 29 s (12 k-points, 9 steps) on 16 vCPUs, summing to 61 s.", "r²SCAN+rVV10 single point with band energies, 3 runs (54 atoms, 20 k-points): from 6 s (bands at 10 k-points) to 15 s (bands at 81 k-points) on 16 vCPUs (AMD EPYC), summing to 32 s.", "Together these used 40 vCPU-minutes."]}}